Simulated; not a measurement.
{"formula": "TiVMo", "space_group": "P3m1", "property": "relaxed structure and formation energy", "method": {"name": "r²SCAN", "program": "dft", "known_error": "On magnetic metals in our tests, it missed measured formation enthalpies by 0.08 eV per atom and volumes by 2% on average. Its competing phases and elements may have used any of our builds. Put on one zero, their energies agreed within 0.13 meV per atom in nine of ten, but about one magnetic run in fifty ended in another state."}, "notes": ["A learned potential took the relaxation's first steps, and DFT finished it. No distortion of lower symmetry was looked for, except any that an order of spins or orbitals brings, so the crystal may be unstable against one.", "The hull is built from a list of measured and predicted phases of these elements, in the same method. Most of those were relaxed by a learned potential and then loosely by DFT, which in a few left the potential's cell as it was.", "In our tests the cohesive energies of 22 transition metals missed by 0.4 eV per atom on average, and a compound carries its elements' errors in proportion.", "The states at the Fermi level are averaged over about 0.1 eV.", "The formation energy is relative to ω-Ti (lower in r²SCAN than its usual form), bcc V and bcc Mo.", "r²SCAN can give a metal moments that are too large, or that the real one lacks, and can choose the wrong order."], "caution": "Some of these results are doubtful; see the notes after them.", "structure": {"cell": {"a": 4.338, "c": 2.789}, "sites": [["Ti", "1a", 0, 0, 0], ["V", "1b", "1/3", "2/3", 0.4065], ["Mo", "1c", "2/3", "1/3", 0.6826]], "relaxed_in": "r²SCAN", "before_relaxation": {"source": "a calculated one from the Alexandria database", "space_group": "P3m1", "cell": {"a": 4.36, "c": 2.776}, "sites": [["Ti", "1a", 0, 0, 0], ["V", "1b", "1/3", "2/3", 0.3969], ["Mo", "1c", "2/3", "1/3", 0.6754]]}}, "values": {"formation_energy_eV_per_atom": -0.072, "energy_above_hull_meV_per_atom": 24, "cohesive_energy_eV_per_atom": 5.07, "band_gap_eV": 0.0, "states_at_fermi_level_per_eV_per_atom": 0.85, "unenhanced_sommerfeld_coefficient_mJ_per_K2_per_mol_of_atoms": 2.01, "density_g_per_cm3": 7.12, "volume_Å3_per_atom": 15.15, "magnetic_order": "ferromagnetic", "kind_of_order_is_decided_in_this_method": false, "net_moment_μB_per_formula_unit": 0.44, "dimensions_of_bonding": 3, "is_polar": true, "nearest_neighbours_Å": {"V–Mo": 2.62, "Ti–Mo": 2.66}, "neighbours": {"Ti": "6 Mo (3 at 2.66 and 3 at 3.15 Å), 6 V (3 at 2.75 and 3 at 3.00 Å) and 2 Ti at 2.79 Å", "V": "6 Mo (3 at 2.62 and 3 at 3.22 Å), 6 Ti (3 at 2.75 and 3 at 3.00 Å) and 2 V at 2.79 Å", "Mo": "6 V (3 at 2.62 and 3 at 3.22 Å), 6 Ti (3 at 2.66 and 3 at 3.15 Å) and 2 Mo at 2.79 Å"}, "lowest_mixture_of_other_formulas": [{"formula": "V3Mo2", "space_group": "R-3m", "share_of_atoms": 0.556, "formation_energy_eV_per_atom": -0.121, "structure_is_by_analogy": true}, {"formula": "Ti2Mo", "space_group": "C2/m", "share_of_atoms": 0.333, "formation_energy_eV_per_atom": -0.087, "structure_is_by_analogy": true}, {"formula": "Ti", "share_of_atoms": 0.111}], "energy_above_that_mixture_meV_per_atom": 24}, "notes_on_the_results": {"notes": ["Another structure of this formula, one built by analogy with a form of ZrVMo, in space group Imma, lies 41 meV per atom above the crystal.", "The relaxed crystal is itself among the listed phases, one from Alexandria.", "The magnetic order is undecided, since the lowest states are too close to rank with confidence."]}, "run_times": {"relaxation_and_ground_state": ["The learned potential PET-OMat, first guess at the structure, which DFT may not use (3 atoms): 7 s on 4 vCPUs (Intel Xeon).", "r²SCAN single point, 10 runs: from 6 s (3 atoms, 243 k-points, spin-polarised) to 70 s (6 atoms, 512 k-points, spin-polarised, light settings) on 4 vCPUs (AMD EPYC), summing to 3.2 min.", "r²SCAN single point (6 atoms, 2,250 k-points, spin-polarised): 19 s on 16 vCPUs (AMD EPYC).", "r²SCAN relaxation (3 atoms, 975 k-points, spin-polarised, 6 steps): 22 s on 4 vCPUs (AMD EPYC).", "r²SCAN relaxation, 2 runs (spin-polarised): 12 s (6 atoms, 525 k-points, 6 steps) and 31 s (3 atoms, 4,500 k-points, 7 steps) on 16 vCPUs (AMD EPYC).", "r²SCAN single point (12 atoms, 256 k-points, spin-polarised, light settings): 2.8 min on 16 vCPUs (AMD EPYC).", "r²SCAN single point with band energies (3 atoms, 4,500 k-points, bands at 449 k-points, spin-polarised): 15 s on 16 vCPUs (AMD EPYC).", "Together these used 79 vCPU-minutes."]}}